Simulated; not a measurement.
{"formula": "GdN", "space_group": "Fm-3m", "property": "the band gap in LAK, TASK, mTASK or HLE17, semilocal stand-ins for a hybrid", "method": {"name": "a meta-GGA made for gaps, starting from the crystal as relaxed in r²SCAN", "program": "VASP 6.6.1", "settings": {"functional": "mTASK"}, "run_in": "mTASK", "in_general": "Each meta-GGA is self-consistent on the ground state's structure and magnetic order, without spin–orbit coupling. In our tests against measured gaps, mean errors for s–p semiconductors and wide-gap insulators were: TASK +0.1 and −0.5 eV, mTASK +0.4 and +0.5, LAK −0.2 and −2.4, HLE17 −0.3 and −1.7, and r²SCAN −0.6 and −2.5. All were low for oxides with empty d shells, and TASK averaged −0.7 in oxides and fluorides. VASP gives the levels, and our own scripts find the band edges. Any check in GPAW calls Libxc through a wrapper of our own for LAK and HLE17, and makes some of its PAW files afresh.", "caveats": ["In an insulator, potentials of this kind put the f levels of Gd too near the Fermi level. So a real gap that involves them usually comes out too small, and is often missing where the shell holds electrons."]}, "notes": ["In an insulator, potentials of this kind put the f levels of Gd too near the Fermi level. So a real gap that involves them usually comes out too small, and is often missing where the shell holds electrons."], "structure": {"cell": {"a": 4.974}, "sites": [["Gd", "4a", 0, 0, 0], ["N", "4b", 0.5, 0.5, 0.5]], "relaxed_in": "r²SCAN", "starting_structure": "a measured one from the Crystallography Open Database"}, "values": {"band_gap_in_mTASK_in_eV": 0, "excess_of_the_least_direct_gap_over_the_band_gap_in_mTASK_in_eV": null}, "notes_on_the_results": {"notes": ["Band gap in mTASK, by VASP, on the structure and in the magnetic order that r²SCAN gave: none, as the valence and conduction bands overlap, by at least 0.54 eV. It is a half-metal, with a gap of 2.62 eV in the minority spin. It keeps the ground state's symmetry and order of moments, so a gapped state with the orbitals or the charges ordered otherwise would be missed.", "Band gap in r²SCAN itself, by our DFT code in the ground state: none, as the valence and conduction bands overlap, by at least 0.47 eV.", "Moments within atomic spheres in mTASK: Gd 7.02 μB (r²SCAN has 6.93), N 0.29 μB (r²SCAN has 0.14)."]}, "run_times": {"this_calculation": ["VASP, mTASK ground state and band-edge search, including its r²SCAN start (2 atoms, 9×9×9 k-mesh, spin-polarised): 6.5 min on 16 vCPUs (Intel Xeon)."]}}